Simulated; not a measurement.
{"formula": "ErPt3", "space_group": "Pm-3m", "property": "relaxed structure and ground state", "method": {"name": "revPBE+D3", "program": "our DFT code", "in_general": "The crystal is relaxed with density functional theory in our DFT code, a plane-wave PAW code, using revPBE+D3, with spin. That is revPBE, a GGA functional, with the D3(BJ) correction for dispersion forces. DFT starts from a learned potential's guess (PET-MAD or PET-OMat) where that lies near the starting structure, and from the starting structure too where the guess goes far. A few collinear magnetic orders are tried wherever a moment survives, and the relaxation keeps the starting symmetry unless such an order lowers it. All this is at 0 K, for perfectly ordered crystals, without zero-point energy, spin–orbit coupling or a Hubbard U.", "caveats": ["Holding 4f in the core can leave false steps in formation energy against La and Lu, which keep it in the valence. We haven't measured them in revPBE+D3. A frozen 4f shell overstates the lanthanides' contraction. In our r²SCAN tests against measured cells, insulators' volumes were typically 2% too large with Pr or Nd and 1 to 2% too small with Dy to Tm, against 0.5% too large with Y, La or Lu.", "Our PAW files hold the 4f electrons of Er in the core, as those of a trivalent ion, so its 4f moments and levels are left out unless a method treats that shell by name."]}, "notes": ["Er is calculated as trivalent, with its 4f electrons held in the core, so their moment and levels are left out. Its PAW file is pslibrary's, regenerated by Quantum ESPRESSO 7.5's atomic code with an added f projector that was set by agreement with VASP.", "Holding 4f in the core can leave false steps in formation energy against La and Lu, which keep it in the valence. We haven't measured them in revPBE+D3. A frozen 4f shell overstates the lanthanides' contraction. In our r²SCAN tests against measured cells, insulators' volumes were typically 2% too large with Pr or Nd and 1 to 2% too small with Dy to Tm, against 0.5% too large with Y, La or Lu."], "values": {"volume_Å3_per_atom": 16.36, "density_g_per_cm3": 19.09, "formation_energy_eV_per_atom": -1.048, "band_gap_eV": 0.0, "magnetic_order_without_4f_moments": "none"}, "structure": {"cell": {"a": 4.03}, "sites": [["Er", "1a", 0, 0, 0], ["Pt", "3c", 0, 0.5, 0.5]], "relaxed_in": "revPBE+D3", "starting_structure": "a measured one from the Crystallography Open Database", "before_relaxation": {"space_group": "Pm-3m", "cell": {"a": 4.052}, "sites": [["Er", "1a", 0, 0, 0], ["Pt", "3c", 0, 0.5, 0.5]]}}, "measured": ["Measured at an unlisted temperature: a = 4.052 Å (Erdmann and Keller, Journal of Solid State Chemistry 7, 40, 1973; COD 1524324). The relaxed volume is 1.6% smaller."], "notes_on_the_results": {"notes": ["Relaxed ErPt₃: space group Pm-3m, 4 atoms in the primitive cell, 16.36 Å³ per atom, 19.09 g/cm³", "Neighbours: Er has 12 Pt at 2.85 Å [cuboctahedron]. Pt has 4 Er at 2.85 Å and 8 Pt at 2.85 Å [cuboctahedron].", "Formation energy: −1.048 eV per atom, from hcp Er (space group P6_3/mmc) and fcc Pt (space group Fm-3m).", "Magnetism: no moments. No lower state came from starting with parallel spins. Er's 4f moment is left out, since its 4f electrons are held in the core.", "Band gap (revPBE+D3): none, so it is a metal. The density of states at the Fermi level, averaged over about 0.1 eV, is 0.74 per eV per atom."]}, "run_times": {"this_calculation": ["The learned potential PET-OMat, first guess at the structure, which DFT may not use (4 atoms): 12 s on 4 vCPUs (Intel Xeon).", "Our DFT code, revPBE+D3 single point, 4 runs (4 atoms): from 1 s (500 k-points, light settings) to 3 s (500 k-points, spin-polarised, light settings) on 4 vCPUs (AMD EPYC), summing to 8 s.", "Our DFT code, revPBE+D3 relaxation, 2 runs (4 atoms): 5 s (9×9×9 k-mesh, 6 steps) and 17 s (3,456 k-points, 4 steps) on 4 vCPUs (AMD EPYC).", "Our DFT code, revPBE+D3 single point with band energies (4 atoms, 686 k-points, bands at 140 k-points): 3 s on 4 vCPUs (AMD EPYC).", "s-dftd3, D3 dispersion energies at several volumes (4 atoms): 1 s on 4 vCPUs (Intel Xeon).", "Together these used 3.1 vCPU-minutes."]}}